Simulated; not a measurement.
{"material": "amorphous Zn₅₉In₄₁ oxide", "family": "amorphous oxide semiconductors", "design": {"base": "Zn", "second": "In", "second_percent": 41, "third": null, "third_percent": 0, "fourth": null, "fourth_percent": 0}, "nominal_atomic_percent": {"In": 18.59, "O": 54.65, "Zn": 26.76}, "method": "One cell of this glass, which learned potentials quenched from the melt and DFT then relaxed. One cell's values scatter about the glass's. Springs kept the hot anions from pairing. So fast a quench leaves more disorder than a real glass has, and the composition may really crystallise or unmix. VASP then calculated the cells in r²SCAN+rVV10 at one k-point, without spin. A cell counts as relaxed if no force is over 0.15 eV/Å. A learned potential proposes how the ions follow a strain or a field, and directions in which it slides are pinned. That can leave one cell's modulus a fifth too high. The moduli are Voigt's averages, an upper bound. Neighbours are counted within 1.32 times the cation's usual distance to its three nearest anions, and their means are over the cations. The mean bond length averages each kind of bond's median. The formation energy is from the elements' crystals and molecules, whose runs had their own cutoff and k-meshes, with no correction. The electrons' responses are plain r²SCAN's. ε∞ is from our DFT code, by perturbation theory on a 3×3×3 mesh, with the cells as VASP had relaxed them. The ions' part of κ is VASP's, with Born charges from a finite field at one k-point. The spectrum is VASP's, of independent electrons on a 3×3×3 mesh, with the empty bands raised by HSE06's shift. Tauc's line is fitted where α is 30,000 to 200,000 per cm, and no gap is given where it ends well below the cells' lowest transitions. The index is at 633 nm, from our DFT code's ε∞, with that spectrum's dispersion.", "check_against_measurements": {"summary": "Against measurements on dense films and bulk glasses of oxides and oxynitrides, this method's mean error, and its root-mean-square error in a change, were: density 1% low and 5% (45 cases); Young's modulus 18% low and 21% (29 cases); index 1% high and 3% (34 cases); dielectric constant κ 3% low and 37% (76 cases); Tauc gap 13% low and 23% (31 cases, and 1 with no value). Over amorphous materials of all sorts, they were 1% high and 2% for 50 bond lengths, and 1% high and 13% for 53 coordination numbers. No formation energy or thermal conductivity was compared. Those cases had ε∞ from VASP's finite field at one k-point, so the index and κ with our DFT code's ε∞ haven't been compared with measurements.", "properties": {"density": {"bar": "met", "least_change_taken_as_resolved": "12%"}, "Young's modulus": {"bar": "missed, with an error in a change of 21% (23% among films), against a bar of 11% and 64% for predicting no change", "least_change_taken_as_resolved": "26%"}, "refractive index": {"bar": "missed, with an error in a change of 4.1% among films, against a bar of 3.5% and 19% for predicting no change", "least_change_taken_as_resolved": "7%"}, "dielectric constant κ": {"bar": "missed, with an error in a change of 37% (45% among films), against a bar of 15% and 90% for predicting no change", "least_change_taken_as_resolved": "57%"}, "mean bond length": {"bar": "missed, with an error in a change of 2.7% among films, against a bar of 2% and 22% for predicting no change", "least_change_taken_as_resolved": "4%"}, "mean coordination number": {"bar": "missed, with an error in a change of 13% (15% among films), against a bar of 10% and 69% for predicting no change", "least_change_taken_as_resolved": "17%"}}}, "atoms_in_the_cell": {"In": 18, "O": 53, "Zn": 26}, "density_g_per_cm3": 6.151, "youngs_modulus_gpa": 97.681, "mean_coordination": 4.614, "mean_bond_length_angstrom": 2.059, "formation_energy_ev_per_atom": -1.636, "static_dielectric_constant": 13.537, "refractive_index": 2.217, "bulk_modulus_gpa": 106.224, "shear_modulus_gpa": 36.266, "electronic_dielectric_constant": 4.488, "hse06_gap_between_levels_at_gamma_ev": 2.098, "failures": [], "structure_from_the_learned_potential": {"cubic_cell_side_angstrom": 10.805, "positions_angstrom": {"In": [[9.881, 6.378, 4.241], [2.294, 5.997, 3.273], [7.11, 8.68, 5.463], [8.295, 2.112, 1.407], [1.545, 6.705, 7.087], [8.879, 0.99, 7.706], [4.654, 7.595, 0.673], [0.07, 0.249, 2.295], [3.29, 9.544, 7.021], [2.208, 4.526, 9.422], [9.918, 8.827, 7.269], [5.259, 4.426, 0.304], [5.989, 5.747, 3.353], [4.948, 6.471, 8.514], [1.236, 9.177, 9.744], [2.865, 0.911, 4.663], [3.072, 2.663, 1.892], [3.273, 1.191, 9.677]], "O": [[6.879, 0.569, 1.164], [6.14, 6.124, 1.26], [7.396, 1.602, 6.239], [7.242, 10.001, 3.883], [8.98, 2.494, 9.165], [8.292, 4.468, 7.269], [5.501, 9.855, 6.841], [3.507, 3.319, 10.626], [5.106, 2.955, 6.13], [6.018, 4.718, 9.036], [8.076, 6.404, 3.179], [4.431, 1.381, 3.395], [0.571, 9.532, 0.821], [10.398, 1.93, 6.577], [3.376, 0.833, 0.899], [0.152, 6.473, 2.369], [3.015, 9.571, 4.674], [1.673, 4.127, 2.577], [0.501, 5.036, 7.768], [1.488, 1.49, 3.141], [3.526, 7.457, 7.165], [10.392, 10.215, 8.839], [8.627, 5.705, 10.386], [3.293, 7.441, 2.278], [8.974, 7.468, 8.529], [3.973, 5.449, 4.596], [7.629, 10.715, 9.196], [8.97, 7.448, 5.779], [9.184, 1.551, 3.359], [10.175, 4.325, 4.798], [5.292, 9.229, 1.794], [6.908, 3.087, 0.127], [5.624, 7.657, 4.265], [3.485, 4.753, 7.744], [3.069, 0.765, 6.739], [5.965, 8.0, 9.719], [0.425, 4.375, 10.463], [9.979, 1.135, 0.581], [6.935, 3.981, 4.247], [9.147, 3.965, 1.93], [8.588, 10.094, 6.37], [10.607, 9.347, 3.479], [3.046, 9.94, 9.132], [1.605, 2.266, 8.983], [1.178, 6.751, 4.933], [8.602, 8.752, 0.801], [3.814, 6.081, 10.27], [5.148, 1.574, 8.752], [4.749, 3.962, 2.364], [1.12, 8.827, 6.68], [2.105, 2.846, 5.434], [1.086, 7.206, 9.163], [6.273, 7.012, 6.886]], "Zn": [[7.057, 3.517, 6.191], [8.762, 3.482, 3.808], [8.215, 5.669, 1.432], [10.112, 3.841, 6.788], [4.656, 6.866, 5.718], [1.17, 8.799, 4.668], [7.293, 9.527, 2.045], [0.743, 3.126, 4.099], [0.094, 4.717, 1.484], [4.939, 3.41, 8.122], [10.704, 2.461, 9.976], [7.875, 7.544, 10.176], [9.225, 10.27, 10.44], [10.321, 5.991, 9.369], [10.348, 8.214, 1.796], [8.073, 6.341, 7.191], [5.543, 1.024, 6.777], [1.42, 1.855, 7.093], [6.311, 9.487, 8.545], [7.919, 4.112, 9.36], [5.025, 0.352, 1.758], [6.614, 1.332, 10.073], [3.465, 4.075, 5.866], [8.313, 0.529, 4.76], [5.435, 2.862, 3.932], [4.239, 8.768, 3.395]]}}, "structure_relaxed_by_dft": {"cubic_cell_side_angstrom": 10.76, "positions_angstrom": {"In": [[9.838, 6.366, 4.216], [2.278, 5.969, 3.247], [7.074, 8.638, 5.432], [8.28, 2.106, 1.4], [1.539, 6.676, 7.051], [8.83, 0.979, 7.675], [4.607, 7.584, 0.643], [0.073, 0.222, 2.298], [3.28, 9.505, 6.988], [2.187, 4.513, 9.387], [9.885, 8.803, 7.243], [5.23, 4.414, 0.304], [5.95, 5.743, 3.333], [4.923, 6.435, 8.47], [1.236, 9.15, 9.709], [2.866, 0.914, 4.648], [3.064, 2.636, 1.878], [3.268, 1.168, 9.633]], "O": [[6.895, 0.551, 1.151], [6.102, 6.123, 1.242], [7.369, 1.614, 6.206], [7.205, 9.964, 3.862], [8.893, 2.433, 9.175], [8.283, 4.443, 7.266], [5.473, 9.8, 6.766], [3.497, 3.287, 10.56], [5.078, 2.948, 6.103], [5.985, 4.693, 8.996], [8.032, 6.433, 3.172], [4.436, 1.371, 3.384], [0.608, 9.479, 0.842], [10.346, 1.901, 6.543], [3.367, 0.803, 0.896], [0.169, 6.432, 2.354], [3.001, 9.543, 4.663], [1.67, 4.095, 2.551], [0.513, 5.009, 7.745], [1.492, 1.464, 3.124], [3.51, 7.427, 7.148], [10.365, 10.207, 8.8], [8.581, 5.684, 10.345], [3.285, 7.41, 2.267], [8.937, 7.465, 8.507], [3.956, 5.428, 4.56], [7.596, 10.644, 9.144], [8.949, 7.419, 5.764], [9.178, 1.55, 3.347], [10.141, 4.322, 4.779], [5.278, 9.189, 1.767], [6.865, 3.083, 0.165], [5.589, 7.639, 4.241], [3.462, 4.742, 7.71], [3.085, 0.776, 6.73], [5.916, 7.969, 9.668], [0.402, 4.342, 10.41], [9.96, 1.122, 0.589], [6.902, 4.006, 4.253], [9.086, 3.963, 1.948], [8.533, 10.049, 6.346], [10.527, 9.278, 3.47], [3.069, 9.869, 9.104], [1.599, 2.244, 8.948], [1.181, 6.719, 4.916], [8.581, 8.697, 0.792], [3.764, 6.05, 10.225], [5.142, 1.539, 8.709], [4.716, 3.96, 2.356], [1.129, 8.811, 6.656], [2.087, 2.832, 5.404], [1.072, 7.182, 9.12], [6.255, 6.984, 6.853]], "Zn": [[7.018, 3.53, 6.194], [8.709, 3.464, 3.828], [8.163, 5.663, 1.434], [10.093, 3.823, 6.75], [4.62, 6.848, 5.687], [1.163, 8.766, 4.64], [7.269, 9.452, 2.038], [0.723, 3.097, 4.065], [0.079, 4.674, 1.475], [4.892, 3.374, 8.102], [10.655, 2.427, 9.924], [7.816, 7.517, 10.126], [9.168, 10.233, 10.393], [10.266, 5.975, 9.341], [10.303, 8.149, 1.76], [8.053, 6.313, 7.173], [5.522, 1.014, 6.721], [1.417, 1.847, 7.058], [6.275, 9.442, 8.477], [7.882, 4.09, 9.337], [5.043, 0.36, 1.744], [6.608, 1.334, 10.023], [3.438, 4.07, 5.841], [8.285, 0.532, 4.734], [5.407, 2.874, 3.936], [4.213, 8.762, 3.368]]}}, "run_times": ["r²SCAN response to a field in our DFT code, 4 runs (97 atoms): 29 to 43 s each on one H100."]}